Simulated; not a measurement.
{"formula": "Gd(SO4)F", "space_group": "Pnma", "property": "Mössbauer parameters", "of": {"nucleus": "155Gd"}, "method": {"name": "r²SCAN", "program": "dft", "known_error": "In our tests its isomer shifts missed 17 measured ones by 0.02 mm/s on average, of a range of 0.7."}, "notes": ["The parameters are for atoms at rest. Velocities are for the γ ray of 86.5 keV. The coupling is eQVzz, for the ground level's tabulated quadrupole moment Q of +1270 mb (Stone, IAEA, INDC(NDS)-0833, 2021).", "The isomer shift is against a source in SmPd₃, from the density at the nucleus by a straight line that is fitted to the measured shifts of 17 sites. Thirteen of those sites are in closely related silicides, and none is in an oxide. In our tests on three metals, Vzz was 0.4 to 1.6 times the measured one.", "Spin–orbit coupling is left out, which can move the gradients at and beside Gd. In our tests it moved some heavy elements' by next to nothing, and Bi's in Bi₂Se₃ by over half.", "The gradients are those of the magnetic state, whose order, uneven filling of the orbitals or slight distortion can give a site a gradient or an asymmetry that the structure's symmetry forbids.", "The remaining notes are on the crystal's structure and ground state.", "The gap in r²SCAN is typically 20 to 30% too narrow, by our tests.", "r²SCAN can choose the wrong magnetic order, or give one to a crystal that really has none."], "caution": "The crystal's structure or ground state is in some doubt; see the notes after the results.", "values": {"sites": {"Gd": {"isomer_shift_mm_per_s": 0.62, "quadrupole_coupling_mm_per_s": -5.86, "Vzz_1e21_V_per_m2": -13.3, "asymmetry": 0.11, "Vzz_axis": "towards a neighbouring F"}}}, "structure": {"cell": {"a": 8.449, "b": 7.039, "c": 6.443}, "sites": [["Gd", "4c", 0.0532, 0.25, 0.1496], ["S", "4c", 0.4076, 0.25, 0.8127], ["O", "4c", 0.0177, 0.25, 0.5133], ["O", "4c", 0.243, 0.25, 0.8786], ["O", "8d", 0.0606, 0.5835, 0.1739], ["F", "4c", 0.2927, 0.25, 0.2986]], "relaxed_in": "r²SCAN", "starting_structure": "a calculated one from the Materials Project"}, "ground_state": {"method": "r²SCAN", "program": "dft", "energy_above_hull_meV_per_atom": 0, "magnetic_order": "antiferromagnetic", "kind_of_order_is_decided_in_this_method": false}, "notes_on_the_results": {"notes": ["No hyperfine field is given, since in our tests at Eu and Gd its contact part was 3 to 8 times the whole measured field.", "The remaining notes are on the crystal's structure and ground state.", "The magnetic order is undecided, since the lowest states are too close to rank with confidence.", "The gap depends on the order: in r²SCAN and on the same k-points, another state, with a net moment of 3.5 μB per formula unit, has a gap that is 0.07 eV narrower."]}, "run_times": {"this_property": ["r²SCAN single point with electric field gradients (28 atoms, 96 k-points, spin-polarised): 41 s on 16 vCPUs (AMD EPYC)."]}}